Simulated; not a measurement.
{"step": "CH3C(CH2)(CH3)N* → CH3C(CH2)CH3* + N*", "covered_by": "Si*, 20 in the cell, or 14.8 a nm²", "face": "Mo₃Si(110)", "about": "Part of a network of reactions for the thermal atomic layer deposition of Mo3Si on itself. The slab was cut from the crystal at rev-vdW-DF2's lattice (a = 4.891 Å), and is 6.7 Å thick, with its lowest 44% of atoms held and Si outermost. In rev-vdW-DF2 it had the lowest surface energy of 15 endings of 5 low-index faces that aren't polar, each in its smallest cell, at chemical potentials midway between those of the film's equilibria with its two neighbouring solids. In rev-vdW-DF2's tests of this slab with Cl, CO and an adatom, a finer k-mesh than the energies' moved an energy of adsorption by up to 0.008 eV (0.5%), a wider cell (where the site was the same) by 0.005 eV (0.3%), and more held layers by 0.05 eV (3.1%), where the percentages are of those energies' mean size.", "method": "Plane-wave PAW DFT in our DFT code. rev-vdW-DF2 made the structures and vibrations, from starts that learned potentials proposed, and r²SCAN+rVV10, optB88-vdW and RPBE are single points on those structures. optB88-vdW is close kin to rev-vdW-DF2, so their agreement shows little. RPBE has no dispersion, so it binds large fragments too weakly, to the slab and to each other. A star marks what is adsorbed. Energies are electronic, with no zero-point energy unless they say so. PET-MAD ran with D3 dispersion. The slab is Mo48Si24, with its lowest 32 atoms held, in a cell of 1.35 nm² by 27.5 Å, with a dipole correction. Its k-mesh is 2×2 shifted for structures and 3×3 shifted for energies, which are extrapolated from a Gaussian smearing of 0.2 eV. Each energy had a search for lower electronic states. rev-vdW-DF2's also tested for a magnet, and the other methods have spin only where it found one. In a bond or a structure the slab's atoms are marked (s) and the layer's (l), and z is from the slab's highest atom under the layer alone. Atoms count as bonded within 1.22 times the sum of their covalent radii plus 0.1 Å, and hollows of different stacking aren't told apart. Wavenumbers are with the slab held still, so by the reduced mass the stretch of a bond to one of its atoms is too low, by up to about half where that atom is much the lighter. The layer is held still too, so the stretch of a heavy atom's bond to one of its light atoms can be several times too low. The layer serves as the surface. Its atoms stay near their places in the lowest arrangement found in which all touch the slab, and none of the slab's moves by over about 1.8 Å. Each energy is taken against that layer alone. Whatever the equation names is added to the whole layer. Whether such a layer would form, or last at a process's temperature, isn't tested here. Each reactant and product is at its lowest found, in a cell of its own with the whole layer.", "the_layer_alone_in_rev-vdW-DF2": {"copies_by_their_bonds": {"Si to 3 Mo and 2 Si": 8, "Si to 2 Mo and 1 Si": 4, "Si to 1 Mo and 1 Si": 4, "Si to 2 Mo and 2 Si": 2, "Si to 1 Mo": 2}, "contacts_of_bonding_length_between_copies": {"Si–Si": 27}}, "search": "The learned potential PET-MAD began 18 scans and 40 guesses with the bonds half made, and refined the lowest. DFT tried 2 of its lowest paths, and a lower one may exist. Moves between sites are taken to be faster than the step.", "known_errors": ["Against 15 barriers of small molecules on Ru, Rh, Ir and NiAl, derived from measurements (three are those of functionals that match molecular beams, one of them RPBE), the mean absolute error was 0.41 eV (46% of the mean size) in rev-vdW-DF2, 0.50 (55%) in r²SCAN+rVV10, 0.35 (39%) in optB88-vdW and 0.16 (18%) in RPBE. On average rev-vdW-DF2 put the 7 from the gas 0.56 eV (77%) too low, the 5 splittings on the surface 0.29 eV (31%) too low and the 3 recombinations 0.28 eV (22%) too high. In rev-vdW-DF2, 29 differences between them of over 0.2 eV (0.87 on average) were 58% off, and 86% had the right sign. So rev-vdW-DF2 missed our pass mark (0.2 eV and 25%, with differences under 50% off and 85% right in sign). RPBE met it. Trends between faces are barely tested. No measured case had a halogen, a precursor or a large ligand, or was on Mo or a silicide.", "That check is of clean faces. Among spectators only two values were checked, water's binding among O on Ru and CO's barrier to burning among O on Rh (with 0.44 of a layer, against the measured 0.5), and the mean absolute error was 0.18 eV (20% of the mean size) in rev-vdW-DF2, 0.33 (37%) in r²SCAN+rVV10, 0.18 (21%) in optB88-vdW and 0.27 (30%) in RPBE. These are too few for a pass.", "A lower arrangement may exist. A fragment that is no step's reactant has seldom had such a start.", "Of 161 random states and tops on covered faces, a search twice as long from another seed found one lower by over 0.1 eV for 29 (18%), by 1.12 eV at most, and only a higher one for 25. It found one for 1 of the 2 that had none.", "In 14 random cases with no spin in the narrower cells, VASP's r²SCAN+rVV10 gave the saddles' heights over their two ends within 0.008 eV of this program's on average (1.0% of their mean size), and 0.04 eV at worst."], "outcome": "The top is a saddle that was converged on DFT's forces, with a negative curvature along its mode. DFT relaxations from its two sides gave the structures before and after it. Those could stop at 0.05 eV/Å, so either may be a shelf and no true minimum.", "top_above_the_reactants_eV": {"covered": {"rev-vdW-DF2": 0.91, "r²SCAN+rVV10": 0.78, "optB88-vdW": 0.92, "RPBE": 0.57, "range": "0.35 eV, 44% of their mean size (0.14 eV without RPBE)"}, "clean": {"rev-vdW-DF2": 1.09, "r²SCAN+rVV10": 1.17, "optB88-vdW": 1.02, "RPBE": 0.87}}, "top_above_the_products_eV": {"covered": {"rev-vdW-DF2": 1.29, "r²SCAN+rVV10": 1.2, "optB88-vdW": 1.32, "RPBE": 0.93, "range": "0.39 eV, 33% of their mean size (0.12 eV without RPBE)"}, "clean": {"rev-vdW-DF2": 0.08, "r²SCAN+rVV10": 0.07, "optB88-vdW": 0.12, "RPBE": 0.12}}, "reaction_energy_eV": {"covered": {"rev-vdW-DF2": -0.37, "r²SCAN+rVV10": -0.42, "optB88-vdW": -0.4, "RPBE": -0.36, "range": "0.06 eV, 15% of their mean size (0.05 eV without RPBE)", "signs": "agree"}, "clean": {"rev-vdW-DF2": 1.01, "r²SCAN+rVV10": 1.1, "optB88-vdW": 0.9, "RPBE": 0.75}}, "rise_of_the_top_from_the_clean_face_eV": {"rev-vdW-DF2": -0.26, "r²SCAN+rVV10": -0.56, "optB88-vdW": -0.51, "RPBE": -0.31, "range": "0.30 eV, 73% of their mean size (0.30 eV without RPBE)", "signs": "agree"}, "rates": {"about": "By transition-state theory, at kT/h over the highest in free energy of the top and the two sides, with no tunnelling, diffusion or count of equivalent paths. Where two fragments meet, a constant is per site, and is to be multiplied by both coverages. The adsorbate's atoms vibrate harmonically on a rigid slab, with imaginary modes and those under 50 cm⁻¹ raised to that, which understates the entropy of what is loosely bound. They leave out the layer's own vibrations and the entropy of its arrangements.", "°C": [200, 300, 400], "forward": {"rev-vdW-DF2_zero_point_change_to_the_top_eV": -0.1, "rev-vdW-DF2_prefactor_over_the_top_at_300_°C_per_s": "1.3e+14", "log10_rate_constant_per_s": {"rev-vdW-DF2": [5.3, 6.9, 8.1], "r²SCAN+rVV10": [6.7, 8.1, 9.1], "optB88-vdW": [5.2, 6.9, 8.0], "RPBE": [8.9, 9.9, 10.7], "range": [3.7, 3.0, 2.7], "range_without_RPBE": [1.5, 1.2, 1.1]}}, "backward": {"rev-vdW-DF2_zero_point_change_to_the_top_eV": -0.05, "rev-vdW-DF2_prefactor_over_the_top_at_300_°C_per_s": "8.1e+13", "log10_rate_constant_per_s": {"rev-vdW-DF2": [0.7, 3.0, 4.7], "r²SCAN+rVV10": [1.6, 3.8, 5.4], "optB88-vdW": [0.3, 2.8, 4.5], "RPBE": [4.5, 6.2, 7.4], "range": [4.2, 3.4, 2.9], "range_without_RPBE": [1.3, 1.0, 0.9]}}}, "in_rev-vdW-DF2": {"apart": {"CH3C(CH2)(CH3)N*": "C to 1 Si; N to 2 Si", "CH3C(CH2)CH3*": "C to 1 Si (×2)", "N*": "N to 3 Si"}, "along_the_path": {"before": {"eV_against_the_top_on_the_structures_mesh": -0.81, "parting_C4–N13_Å": 1.55, "bonded": "C to 1 Si; N to 3 Si"}, "top": {"eV_against_the_top_on_the_structures_mesh": 0.0, "parting_C4–N13_Å": 2.53, "bonded": "C to 1 Si; N to 3 Si"}, "after": {"eV_against_the_top_on_the_structures_mesh": -0.07, "parting_C4–N13_Å": 3.04, "bonded": "C to 1 Si; N to 3 Si"}}, "at_the_top": {"bonds_to_the_slab_Å": {"C1–Si(l)": [2.0], "N13–Si(l)": [1.79, 1.8, 1.81]}, "own_bonds_Å": {"C1–C4": 1.43, "C4–C5": 1.49, "C4–C9": 1.49}, "bader_charge_e": -2.36, "bader_charges_e": {"C1": -0.51, "C4": 0.03, "C5": 0.02, "C9": 0.03, "N13": -2.21}, "work_function_eV": {"the_layer_alone": 4.72, "with_it": 3.77}, "wavenumbers_cm-1": "71i 36 86 129 145 160 169 254 393 399 411 472 487 678 771 786 875 926 956 994 1013 1035 1290 1296 1341 1346 1398 1406 1419 1433 1454 2890 2894 2967 2970 2980 3019 3029 3045", "structure_Å": "C1 0.00 0.00 4.06; H2 0.49 -0.97 4.25; H3 -1.10 -0.07 4.06; C4 0.56 1.12 4.75; C5 -0.27 2.33 5.01; H6 0.33 3.25 4.98; H7 -0.69 2.25 6.03; H8 -1.12 2.41 4.31; C9 1.91 1.04 5.36; H10 1.79 0.77 6.43; H11 2.53 0.26 4.89; H12 2.44 2.00 5.32; N13 1.48 2.01 2.56; Si(l) 0.50 0.56 2.20; Si(l) 1.08 3.52 1.66; Si(l) 3.06 2.08 1.67"}}, "notes": ["CH3C(CH2)CH3* is bound differently on the clean face (no bond to the slab), so the two faces' values are of unlike states."], "doubts": ["Some of these results are doubtful; see the notes after them."], "notes_on_the_results": {"doubts": ["CH3C(CH2)(CH3)N* moves an atom of the slab or the layer by 1.54 Å, so it doesn't simply lie on the face as that was cut.", "In rev-vdW-DF2 1 of 5 starts of CH3C(CH2)(CH3)N* didn't stay as they were. The lowest of those left the surface or changed its bonds, 0.02 eV above the given state.", "CH3C(CH2)CH3* moves distant atoms of the slab or the layer by up to 0.58 Å, so its energy may include a change of the face itself.", "In rev-vdW-DF2 1 of 5 starts of CH3C(CH2)CH3* didn't stay as they were. The lowest of those moved an atom of the surface by 1.7 Å, 0.72 eV above the given state.", "N* moves distant atoms of the slab or the layer by up to 0.78 Å, so its energy may include a change of the face itself.", "In rev-vdW-DF2 1 of 5 starts of N* didn't stay as they were. The lowest of those moved an atom of the surface by 1.8 Å, 0.11 eV above the given state.", "The top moves an atom of the slab or the layer by 1.34 Å, so it doesn't simply lie on the face as that was cut.", "In rev-vdW-DF2 the minimum just after the top is shallow, and lies about 1.22 eV above the products' own states. The way on from there wasn't followed, so the barrier may be too low."]}, "run_times": ["a search for a fragment's layers with the learned potential PET-MAD (104 atoms): 2,033 s on 16 vCPUs (AMD EPYC).", "anneals by molecular dynamics, and relaxations with a learned potential, and not DFT (92 atoms): 119 s on one shared H100.", "relaxations with a learned potential, and not DFT (92 atoms): 2 s on one shared H100.", "rev-vdW-DF2 relaxation of a slab in our DFT code, 5 runs (92 atoms): 88 to 185 s each on 16 vCPUs (AMD EPYC, Intel Xeon).", "rev-vdW-DF2 single point on a slab in our DFT code, with a search for lower electronic states, 6 runs (92 to 105 atoms): 26 to 1,548 s each on 16 vCPUs (AMD EPYC, Intel Xeon).", "a search for a fragment's poses with the learned potential PET-MAD (105 atoms): 1,018 s on 16 vCPUs (AMD EPYC).", "a search for a step's saddles with the learned potential PET-MAD (105 atoms): 1,608 s on 16 vCPUs (AMD EPYC).", "rev-vdW-DF2 search for a saddle and its ends in our DFT code, with the learned potential PET-MAD choosing the steps (105 atoms): 1,224 s on 16 vCPUs (Intel Xeon).", "r²SCAN+rVV10 single point on a slab in our DFT code, with a search for lower electronic states, 3 runs (92 to 105 atoms): 247 to 590 s each on 16 vCPUs (AMD EPYC, Intel Xeon).", "optB88-vdW single point on a slab in our DFT code, with a search for lower electronic states, 3 runs (92 to 105 atoms): 55 to 189 s each on 16 vCPUs (AMD EPYC, Intel Xeon).", "RPBE single point on a slab in our DFT code, with a search for lower electronic states, 3 runs (92 to 105 atoms): 44 to 103 s each on 16 vCPUs (AMD EPYC, Intel Xeon).", "rev-vdW-DF2 force constants of an adsorbate by finite differences in our DFT code, 3 runs (105 atoms): 473 to 628 s each on 16 vCPUs (AMD EPYC, Intel Xeon)."]}